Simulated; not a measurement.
{"formula": "Ga3Al4", "space_group": "Immm", "property": "electric field gradients and quadrupole couplings", "method": {"name": "r²SCAN", "program": "dft", "known_error": "In our tests on 74 crystals, 83 quadrupole couplings of various elements lay typically 10% from the measured ones, and within 25% four times in five, though small ones can be far off."}, "notes": ["The gradients are for atoms at rest. Vzz is the tensor's principal value of largest size. A coupling is the size of eQVzz/h, for the isotope's tabulated quadrupole moment Q (Stone, IAEA, INDC(NDS)-0833, 2021). A site's number counts its element's sites in the structure's order."], "caution": "Some of these results are doubtful; see the notes after them.", "values": {"sites": {"Ga1": {"Vzz_1e21_V_per_m2": -2.47, "asymmetry": 0.02, "isotope": "69Ga", "quadrupole_coupling_size_MHz": 10.2, "highest_NQR_line_MHz": 5.11}, "Ga2": {"Vzz_1e21_V_per_m2": -2.04, "asymmetry": 0.51, "isotope": "69Ga", "quadrupole_coupling_size_MHz": 8.45, "highest_NQR_line_MHz": 4.4}, "Al1": {"Vzz_1e21_V_per_m2": -0.26, "asymmetry": 0.93, "Vzz_axis": "along a (towards a neighbouring Al)", "isotope": "27Al", "quadrupole_coupling_size_MHz": 0.914, "highest_NQR_line_MHz": 0.244}, "Al2": {"Vzz_1e21_V_per_m2": 0.5, "asymmetry": 0.13, "Vzz_axis": "along b", "isotope": "27Al", "quadrupole_coupling_size_MHz": 1.77, "highest_NQR_line_MHz": 0.529}}}, "structure": {"cell": {"a": 2.882, "b": 3.952, "c": 20.187}, "sites": [["Ga", "2a", 0, 0, 0], ["Ga", "4i", 0, 0, 0.1437], ["Al", "4i", 0, 0, 0.2852], ["Al", "4i", 0, 0, 0.4282]], "relaxed_in": "r²SCAN", "starting_structure": "a calculated one from the Alexandria database"}, "ground_state": {"method": "r²SCAN", "program": "dft", "energy_above_hull_meV_per_atom": 83, "magnetic_order": "none"}, "notes_on_the_results": {"notes": ["At Al1, a coarser mesh of k-points changes the gradient by 5%.", "By Löwdin's projections, Al1's p orbital along the axis of Vzz holds 0.66 electrons, and the two across it 0.64 each on average; Al2's p orbital along the axis of Vzz holds 0.60 electrons, and the two across it 0.63 each on average. These counts move charge from anions to cations, so they compare only between sites with like neighbours, and to about 0.03 electron. In our tests an imbalance of under 0.2 electron followed the gradient poorly.", "At Ga1 and Ga2, a coarser mesh of k-points may change the gradient by up to a quarter, or by 0.04 × 10²¹ V/m² where it is small.", "Where the asymmetry is near 1, Vzz's sign and axis say little."]}, "run_times": {"this_property": ["r²SCAN single point with electric field gradients, 2 runs (7 atoms): 10 s (2,160 k-points) and 13 s (3,840 k-points) on 16 vCPUs (AMD EPYC).", "r²SCAN single point (7 atoms, 784 k-points): 12 s on 4 vCPUs (AMD EPYC).", "Together these used 6.9 vCPU-minutes."]}}